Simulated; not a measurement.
{"material": "amorphous SiO₂/largely crystalline HfO₂ with an oxide layer of 50% Sn and 50% Zr", "family": "dipole layers between amorphous silica and largely crystalline hafnia", "design": {"dopant": "Zr", "codopant": "Sn", "share": 50}, "added_cations_1e14_per_cm2": {"Sn": 3.63, "Zr": 3.63}, "method": "Learned potentials made this structure. NEP89 quenched the two films, and PET-MAD relaxed them, and then, with every mass set to 25 u, melted the middle of the stack at 5000 K, held it at 3200 K for 4.5 ps, cooled it to 1400 K in 9 ps and then to 100 K, and relaxed it. r²SCAN at 500 eV (PAW, Γ point, dipole correction) then relaxed it for up to 12 steps, towards 0.12 eV/Å. Atoms tagged 0 stayed where the potentials put them, and those tagged 2 moved as one body. The undoped stacks' and crystalline oxides' values were calculated beforehand in the DFT code, with the same PAW files. A threshold shift is the vacuum step of a blank, which is the same stack with a layer of HfO₂, less this stack's.", "check_against_measurements": "This method missed its check: for six elements, differences between mean shifts were 0.32 V off, where 0.25 was allowed and predicting no change gives 0.44. That supports a large change's direction, and not its size. The other quantities are unchecked. No measured shift was compared for Sn. No measured shift was compared for Zr.", "limits": "There is no silicon channel, gate metal or fixed charge, and the layer was put at the interface by hand. The potentials have no explicit long-range electrostatics. PET-MAD's energies favour large dipoles more than r²SCAN's do, so it probably exaggerates differences between layers. The slab's free faces can set its gap. The melt's height is fixed by an assumed volume for each oxide, which the added thickness mostly repeats.", "note": "This is one small glass. Its step scatters from glass to glass by 0.6 to 1.2 V, depending on the layer, so only the mean of many is a prediction. A state's shares are as the DFT code divides it among the atoms, and another division would give other shares.", "zero_of_the_shifts": "The blank only adds HfO₂ to HfO₂, which should shift nothing, yet its vacuum step lies 0.26 ± 0.05 V from that of the stack with no layer, for an unknown cause. So the zero of these shifts is unsure by about that much, and those from the blank were mostly more negative than the measured ones. This layer's mean shift is negative from the blank and positive from the stack with no layer, so the calculation doesn't show which way it moves a threshold.", "threshold_shift_of_all_cells_V": {"mean": -0.092, "standard_error": 0.066, "cells": 121, "mean_from_the_stack_with_no_layer": 0.193}, "r2SCAN": {"vacuum_step_hafnia_less_silica_eV": -1.015, "slab_gap_eV": 2.563, "highest_filled_state_shares": {"O": 0.95, "Si": 0.0, "Hf": 0.05, "Zr": 0.0, "Sn": 0.0}, "lowest_empty_state_shares": {"O": 0.55, "Si": 0.05, "Hf": 0.02, "Zr": 0.02, "Sn": 0.36}, "threshold_shift_V": -0.629, "largest_force_left_eV_per_angstrom": 0.068, "dopants": {"Sn": {"effective_coordination_number": 4.87, "oxygen_bond_angstrom": 2.015, "share_of_its_oxygens_on_Si": 0.44, "share_of_its_oxygens_on_Hf": 0.5}, "Zr": {"effective_coordination_number": 5.12, "oxygen_bond_angstrom": 2.055, "share_of_its_oxygens_on_Si": 0.16, "share_of_its_oxygens_on_Hf": 0.68}}, "Si_O_Si_bridges": 43, "oxygens_on_one_Si": 10, "O_O_bonds": 0}, "structure_from_the_learned_potentials": {"cell_angstrom": [10.5, 10.5, 29.0], "elements": "O Si Si O O Si Si O O Si O O Si O O O O O Si O O O O O O O O O Si O O Si O O O Si Si O O O Si O O O Si O O Si O O Si Si Si O Si O O O O Si O O Si Si Si O Si Si O O O O O O Hf O Hf Hf O O O O Hf Hf O Hf O O O O O O Hf Hf O O Hf Hf O O Hf O O Hf Hf O O O O Hf Hf O O Hf O O Hf O O O O O Hf O O Hf O Hf O Hf O O O O Hf O O O Hf O O O O Hf O O O O Zr O O O Sn Sn Sn O Zr O Zr Zr O O O Sn O O O O", "tags": "011101000001011010001111010101010000000011110111101000111001010111011001112211222121221112221211221122122221111211211122121212111222221211221121111111111111111111111111", "positions_angstrom": [[0.079, 10.281, 7.584], [9.726, 3.905, 14.954], [6.881, 5.712, 9.954], [0.908, 3.558, 9.705], [1.404, 2.57, 7.38], [6.602, 3.597, 8.93], [5.028, 10.358, 6.948], [2.867, 2.865, 5.27], [10.083, 4.404, 7.604], [9.795, 4.608, 5.992], [2.537, 8.238, 8.352], [7.47, 6.316, 16.56], [1.362, 2.436, 5.758], [8.671, 7.855, 11.914], [4.708, 0.496, 10.953], [9.0, 10.304, 5.425], [5.96, 5.122, 8.72], [5.268, 10.115, 8.527], [1.043, 3.939, 8.18], [8.203, 4.44, 5.641], [8.915, 9.169, 9.372], [5.804, 6.151, 11.117], [2.193, 5.638, 17.494], [0.991, 9.388, 10.064], [4.459, 1.349, 6.645], [7.96, 1.035, 14.339], [0.972, 0.906, 5.368], [4.428, 8.328, 10.331], [0.024, 10.211, 5.946], [1.766, 4.459, 11.809], [4.045, 9.175, 6.415], [4.761, 2.141, 11.02], [6.815, 3.069, 7.424], [0.403, 8.743, 5.425], [2.076, 5.134, 7.785], [9.358, 0.05, 8.636], [3.682, 5.298, 8.007], [0.218, 3.483, 5.232], [10.279, 6.094, 5.542], [7.656, 1.917, 5.305], [4.355, 6.755, 10.686], [0.893, 6.825, 12.77], [7.747, 7.004, 9.64], [3.391, 2.837, 10.456], [0.621, 7.326, 6.165], [3.682, 5.748, 9.612], [4.982, 2.778, 12.498], [5.28, 9.719, 10.117], [6.75, 9.32, 10.688], [2.228, 7.192, 5.955], [0.467, 0.271, 10.862], [4.264, 2.882, 6.116], [7.805, 0.562, 6.17], [8.265, 0.832, 7.715], [1.862, 3.058, 10.895], [5.838, 2.52, 9.841], [7.715, 4.29, 9.997], [6.435, 10.212, 6.166], [4.238, 3.925, 7.373], [1.659, 6.09, 11.576], [4.31, 6.599, 7.253], [1.153, 6.743, 10.167], [3.308, 7.849, 6.963], [1.457, 5.579, 16.022], [1.112, 8.002, 9.077], [9.899, 0.972, 9.841], [7.058, 3.302, 5.853], [8.046, 8.359, 10.497], [3.247, 6.622, 11.944], [5.545, 3.432, 5.236], [0.199, 7.421, 7.75], [1.391, 1.552, 11.319], [9.77, 7.303, 20.026], [9.992, 8.927, 17.888], [4.212, 3.728, 22.243], [0.33, 3.731, 23.717], [3.297, 0.321, 18.404], [3.463, 7.383, 18.243], [5.628, 5.483, 21.76], [3.098, 5.478, 21.954], [2.772, 0.227, 23.765], [10.316, 2.556, 14.221], [6.876, 1.977, 23.343], [0.535, 5.537, 19.649], [8.349, 5.478, 21.955], [6.877, 8.977, 23.343], [7.491, 9.033, 17.851], [1.761, 3.872, 19.575], [4.384, 7.23, 16.241], [8.021, 7.227, 23.767], [5.581, 3.731, 23.715], [5.625, 1.981, 21.757], [3.332, 3.665, 18.224], [1.627, 8.976, 23.344], [4.381, 0.475, 20.102], [4.417, 6.986, 19.924], [1.626, 5.477, 23.345], [4.213, 7.228, 22.244], [1.983, 8.895, 17.884], [7.325, 1.714, 17.656], [1.626, 1.977, 23.343], [0.331, 0.231, 23.716], [7.01, 3.718, 19.307], [9.464, 3.728, 22.243], [9.463, 7.23, 22.243], [0.33, 7.233, 23.719], [0.376, 1.982, 21.759], [9.671, 5.414, 18.134], [9.8, 0.102, 20.079], [8.426, 7.313, 18.061], [4.369, 9.492, 15.724], [3.099, 8.977, 21.955], [4.42, 9.202, 17.811], [5.83, 1.895, 19.665], [8.022, 0.227, 23.766], [1.76, 0.204, 19.747], [0.771, 8.881, 16.152], [4.465, 3.707, 20.068], [2.771, 7.225, 23.768], [3.098, 1.98, 21.954], [0.431, 0.353, 15.588], [8.348, 8.979, 21.955], [1.815, 2.006, 15.713], [2.772, 3.727, 23.768], [2.987, 0.42, 16.228], [9.462, 0.229, 22.242], [2.42, 8.556, 15.08], [8.389, 0.131, 18.552], [5.804, 3.634, 15.415], [4.212, 0.229, 22.242], [5.58, 0.232, 23.716], [0.378, 5.483, 21.76], [8.349, 1.979, 21.953], [5.58, 7.231, 23.718], [0.655, 8.904, 19.625], [0.377, 8.981, 21.759], [0.597, 4.17, 15.903], [0.445, 6.848, 15.89], [6.877, 5.477, 23.344], [5.627, 8.981, 21.76], [4.77, 8.651, 13.933], [9.76, 3.677, 20.076], [8.023, 3.727, 23.767], [0.668, 1.978, 19.642], [10.3, 10.285, 12.254], [1.951, 2.027, 17.932], [8.566, 3.499, 16.033], [7.258, 6.64, 19.42], [6.864, 1.912, 15.715], [1.806, 7.136, 19.625], [2.46, 5.53, 14.715], [3.256, 3.442, 16.156], [9.758, 0.516, 13.983], [3.571, 7.128, 14.126], [9.636, 7.151, 13.533], [9.784, 1.863, 18.188], [8.689, 3.578, 18.224], [4.958, 5.618, 14.133], [4.089, 3.627, 14.17], [5.813, 5.435, 19.722], [9.322, 5.222, 14.06], [7.174, 0.515, 19.971], [2.627, 2.317, 13.97], [5.726, 5.664, 16.039], [4.542, 2.001, 18.08], [5.595, 0.485, 15.557], [9.721, 8.817, 14.599], [4.83, 5.214, 17.854]]}, "structure_after_r2SCAN": {"cell_angstrom": [10.5, 10.5, 29.0], "elements": "O Si Si O O Si Si O O Si O O Si O O O O O Si O O O O O O O O O Si O O Si O O O Si Si O O O Si O O O Si O O Si O O Si Si Si O Si O O O O Si O O Si Si Si O Si Si O O O O O O Hf O Hf Hf O O O O Hf Hf O Hf O O O O O O Hf Hf O O Hf Hf O O Hf O O Hf Hf O O O O Hf Hf O O Hf O O Hf O O O O O Hf O O Hf O Hf O Hf O O O O Hf O O O Hf O O O O Hf O O O O Zr O O O Sn Sn Sn O Zr O Zr Zr O O O Sn O O O O", "tags": "011101000001011010001111010101010000000011110111101000111001010111011001112211222121221112221211221122122221111211211122121212111222221211221121111111111111111111111111", "positions_angstrom": [[0.079, 10.281, 7.584], [9.587, 3.851, 14.551], [6.856, 5.73, 9.908], [0.918, 3.545, 9.703], [1.404, 2.57, 7.38], [6.604, 3.6, 8.924], [5.028, 10.358, 6.948], [2.867, 2.865, 5.27], [10.083, 4.404, 7.604], [9.795, 4.608, 5.992], [2.537, 8.238, 8.352], [7.464, 6.409, 15.918], [1.362, 2.436, 5.758], [8.611, 7.786, 11.806], [4.682, 0.484, 10.932], [9.0, 10.304, 5.425], [5.928, 5.104, 8.7], [5.268, 10.115, 8.527], [1.043, 3.939, 8.18], [8.203, 4.44, 5.641], [8.911, 9.163, 9.336], [5.785, 6.165, 11.076], [2.005, 5.676, 17.088], [0.994, 9.354, 10.003], [4.459, 1.349, 6.645], [7.729, 1.043, 13.865], [0.972, 0.906, 5.368], [4.435, 8.33, 10.275], [0.024, 10.211, 5.946], [1.819, 4.444, 11.763], [4.045, 9.175, 6.415], [4.781, 2.118, 10.973], [6.815, 3.069, 7.424], [0.403, 8.743, 5.425], [2.076, 5.134, 7.785], [9.358, 0.05, 8.636], [3.682, 5.298, 8.007], [0.218, 3.483, 5.232], [10.279, 6.094, 5.542], [7.656, 1.917, 5.305], [4.345, 6.77, 10.626], [0.796, 6.814, 12.614], [7.649, 7.046, 9.516], [3.429, 2.848, 10.41], [0.621, 7.326, 6.165], [3.671, 5.732, 9.594], [5.029, 2.746, 12.44], [5.277, 9.723, 10.105], [6.753, 9.355, 10.66], [2.228, 7.192, 5.955], [0.503, 0.236, 10.784], [4.264, 2.882, 6.116], [7.805, 0.562, 6.17], [8.265, 0.832, 7.715], [1.896, 3.018, 10.868], [5.874, 2.485, 9.81], [7.708, 4.322, 9.971], [6.435, 10.212, 6.166], [4.238, 3.925, 7.373], [1.6, 6.06, 11.474], [4.31, 6.599, 7.253], [1.113, 6.68, 10.061], [3.308, 7.849, 6.963], [1.292, 5.588, 15.618], [1.106, 7.981, 9.045], [9.9, 0.972, 9.829], [7.058, 3.302, 5.853], [8.008, 8.354, 10.424], [3.164, 6.667, 11.805], [5.545, 3.432, 5.236], [0.199, 7.421, 7.75], [1.471, 1.479, 11.191], [9.638, 7.285, 19.54], [9.9, 8.915, 17.452], [4.096, 3.716, 21.771], [0.215, 3.719, 23.246], [3.144, 0.33, 17.968], [3.369, 7.39, 17.819], [5.512, 5.471, 21.289], [2.982, 5.466, 21.483], [2.656, 0.214, 23.294], [10.185, 2.471, 13.893], [6.76, 1.965, 22.872], [0.422, 5.54, 19.178], [8.234, 5.466, 21.484], [6.761, 8.964, 22.872], [7.388, 9.015, 17.341], [1.63, 3.868, 19.134], [4.316, 7.252, 15.851], [7.906, 7.214, 23.296], [5.465, 3.719, 23.244], [5.509, 1.969, 21.286], [3.199, 3.654, 17.81], [1.511, 8.963, 22.873], [4.255, 0.457, 19.633], [4.328, 6.996, 19.478], [1.511, 5.465, 22.874], [4.098, 7.216, 21.773], [1.887, 8.892, 17.495], [7.177, 1.66, 17.162], [1.511, 1.965, 22.872], [0.215, 0.218, 23.245], [6.86, 3.679, 18.832], [9.348, 3.716, 21.772], [9.347, 7.217, 21.772], [0.214, 7.22, 23.248], [0.26, 1.97, 21.288], [9.577, 5.389, 17.642], [9.672, 0.101, 19.604], [8.371, 7.318, 17.522], [4.241, 9.576, 15.284], [2.983, 8.965, 21.484], [4.3, 9.241, 17.344], [5.703, 1.86, 19.202], [7.906, 0.214, 23.294], [1.626, 0.204, 19.315], [0.704, 8.961, 15.78], [4.34, 3.702, 19.603], [2.656, 7.212, 23.296], [2.982, 1.967, 21.483], [0.208, 0.382, 15.324], [8.233, 8.966, 21.484], [1.616, 2.021, 15.277], [2.657, 3.715, 23.297], [2.735, 0.379, 15.776], [9.347, 0.216, 21.771], [2.304, 8.548, 14.674], [8.257, 0.116, 18.075], [5.646, 3.718, 15.151], [4.096, 0.216, 21.771], [5.464, 0.22, 23.244], [0.262, 5.47, 21.289], [8.233, 1.967, 21.482], [5.464, 7.219, 23.247], [0.542, 8.894, 19.2], [0.261, 8.969, 21.288], [0.454, 4.169, 15.484], [0.263, 6.858, 15.414], [6.762, 5.465, 22.873], [5.512, 8.969, 21.289], [4.692, 8.678, 13.548], [9.626, 3.675, 19.604], [7.907, 3.715, 23.296], [0.514, 1.963, 19.182], [10.342, 10.215, 12.151], [1.807, 2.024, 17.506], [8.41, 3.488, 15.611], [7.146, 6.523, 18.76], [6.675, 1.97, 15.262], [1.701, 7.132, 19.209], [2.387, 5.534, 14.404], [3.082, 3.417, 15.766], [9.515, 0.437, 13.733], [3.508, 7.151, 13.835], [9.551, 7.089, 13.435], [9.637, 1.869, 17.722], [8.552, 3.581, 17.78], [4.88, 5.655, 13.767], [3.91, 3.71, 13.889], [5.684, 5.41, 19.266], [9.201, 5.124, 13.62], [7.05, 0.488, 19.493], [2.466, 2.381, 13.564], [5.677, 5.719, 15.642], [4.396, 1.994, 17.623], [5.28, 0.68, 15.046], [9.525, 8.843, 14.384], [4.672, 5.253, 17.416]]}, "run_times": ["melt and quench of 2 cells with the learned potential PET-MAD, 64 runs (168 atoms): 2,034 to 7,077 s each on 4 vCPUs (AMD EPYC, Intel Xeon).", "r²SCAN relaxation, 127 runs (168 atoms): 129 to 1,223 s each on 16 vCPUs (AMD EPYC, Intel Xeon).", "HSE06 single point, 4 runs (168 atoms): 592 to 696 s each on 16 vCPUs (AMD EPYC, Intel Xeon)."]}